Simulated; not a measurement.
{"formula": "ScRhZn11", "space_group": "C2/m", "property": "plasma frequency and Fermi velocity", "method": {"name": "r²SCAN", "program": "The DFT code and BoltzTraP2 26.3.1", "known_error": "In our tests on 28 metals, its plasma frequencies missed the measured ones by 13% in the median and were mostly too high, most of all in the magnets Fe and FeSn, at 1.7 and 2.6 times the measured."}, "notes": ["BoltzTraP2 interpolated the bands from 7014 irreducible k-points. The sums over the Fermi surface are at 300 K, without spin–orbit coupling. The plasma frequency is Drude's, unscreened. All electrons are taken to have one mean free path λ, which isn't calculated. Correlations that make electrons heavier are left out."], "values": {"plasma_frequency_eV": 4.37, "rms_fermi_velocity_1e5_m_per_s": 5.63, "resistivity_times_mean_free_path_1e-16_ohm_m2": 15.8, "lowest_plasma_frequency_eV": 4.26, "highest_plasma_frequency_eV": 4.55, "resistivity_times_mean_free_path_along_best_axis_1e-16_ohm_m2": 15.3, "resistivity_times_mean_free_path_along_worst_axis_1e-16_ohm_m2": 16.1}, "structure": {"cell": {"a": 5.055, "b": 12.381, "c": 6.588, "beta": 111.48}, "sites": [["Sc", "2a", 0, 0, 0], ["Rh", "2c", 0, 0, 0.5], ["Zn", "2d", 0, 0.5, 0.5], ["Zn", "4e", 0.25, 0.25, 0], ["Zn", "8j", 0.1063, 0.3932, 0.2121], ["Zn", "8j", 0.1596, 0.1733, 0.3519]], "relaxed_in": "r²SCAN", "starting_structure": "a calculated one from the Alexandria database"}, "ground_state": {"method": "r²SCAN", "program": "dft", "energy_above_hull_meV_per_atom": 43, "magnetic_order": "none"}, "notes_on_the_results": {"notes": ["The plasma frequency is 4.55 eV at 5° from a, 4.31 at 5° from the normal to the ab plane and 4.26 along b, with a root mean square of 4.37. On their own k-mesh, these sums have 0.34 states per eV and atom at the Fermi level.", "The resistivity times λ is 15.3 × 10⁻¹⁶ Ω m² at 7° from a, 15.9 at 7° from the normal to the ab plane and 16.1 along b, with a harmonic mean of 15.8."]}, "run_times": {"this_property": ["r²SCAN single point with band energies, 13 runs (13 atoms, 240 k-points): from 11 s (bands at 318 k-points) to 77 s (bands at 1,754 k-points) on 16 vCPUs, summing to 8.6 min.", "BoltzTraP2, band interpolation and Boltzmann transport, 4 runs (13 atoms, 7 bands): from 5 s (124 irreducible k-points) to 32 s (2,390 irreducible k-points) on 4 vCPUs (Intel Xeon), summing to 51 s.", "BoltzTraP2, band interpolation and Boltzmann transport (13 atoms, 7 bands, 7,014 irreducible k-points): 2.4 min on 32 vCPUs (AMD EPYC).", "Together these used 3.6 vCPU-hours."]}}